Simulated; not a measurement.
{"property": "capture of carriers at a defect's level", "host": "germanium", "formula": "Ge", "space_group": "Fd-3m", "defect": "N on a site of Ge next to an interstitial H", "symbol": "N_Ge–H_i", "level": "(0/-1)", "method": "Every value is calculated by DFT, and not measured, in a plane-wave PAW program. The cell has 216 sites, on the measured lattice (at 298 K, doi:10.1107/S0021889875010965). Each charge's start came from a search of many sites, shapes and spins in r²SCAN and HSE06, on an earlier build. HSE06 relaxed those starts. To find two states that a downhill path joins, one charge's structure is then given the other charge and relaxed. There is no spin–orbit coupling, dispersion term, vibrational entropy or narrowing of the gap by vibrations.", "no_result_in_HSE06": "N_Ge–H_i(-1) has a carrier that is spread over the cell. When the lowest N_Ge–H_i(0) was given an electron, a carrier stayed spread over the cell as it relaxed. No two localised states with their level in the gap were obtained. So it has no curves, which doesn't show that the real defect lacks this level.", "run_times": ["HSE06 relaxation and search for lower electronic states in the DFT code, 3 runs (217 atoms): 44 to 71 s each on one H200."]}